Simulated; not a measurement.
{"formula": "Ba2NdSbO6", "space_group": "R-3", "property": "point defect", "of": {"defect": "Sb vacancy"}, "method": {"name": "r²SCAN supercell at one k-point, searched from several starting structures in PBEsol, corrected for its size, and set against HSE06's band edges", "program": "VASP 6.6.1, with our DFT code for the band edges and the permittivity, and pydefect 0.10.1 for the correction"}, "notes": ["Charges from +3 to −5 were calculated, in a supercell of 60 atoms whose images lie 10.5 Å apart. There, at one mean-value k-point, away from Γ, VASP relaxed 70 defect structures with PBEsol, and then, with r²SCAN, the best at each charge that the defect held. A relaxation stops, often at its first step in the second functional, once it is predicted to gain under 4 meV more in the first or 8 meV in the second, and that gain is counted. One that runs out of steps may have up to 50 meV left. The size correction (after Kumagai and Oba) uses a static permittivity of 21 to 26 by axis.", "The remaining notes are on the crystal's structure and ground state.", "Nd is calculated as trivalent, with its 4f electrons held in the core, so their moment and levels are left out. Its PAW file is pslibrary's, regenerated with an added f projector that was set by agreement with VASP.", "The gap in r²SCAN is usually too narrow, but the 4f levels that are left out, above all Pr's and Tb's, can really lie inside a wide gap, and make the real one narrower still.", "The ground state's values with spin–orbit coupling are our DFT code's without it, plus the changes that VASP finds in r²SCAN, since our DFT code can't add it with our PAW files that hold 4f electrons in the core."], "caution": "Some of these results are doubtful; see the notes after them.", "structure": {"cell": {"a": 6.087, "c": 14.798}, "sites": [["Ba", "6c", 0, 0, 0.251], ["Nd", "3a", 0, 0, 0], ["Sb", "3b", 0, 0, 0.5], ["O", "18f", 0.0273, 0.4727, 0.2443]], "relaxed_in": "r²SCAN", "starting_structure": "a calculated one from the Materials Project"}, "values": {"host_band_gap_eV": 5.73, "stable_charges": [3, 1, -1, -3, -5], "further_charges_may_be_stable": true, "transition_levels": [{"charges": "+3/+1", "above_valence_band_eV": 1.67, "below_conduction_band_eV": 4.06}, {"charges": "+1/-1", "above_valence_band_eV": 2.05, "below_conduction_band_eV": 3.67}, {"charges": "-1/-3", "above_valence_band_eV": 2.48, "below_conduction_band_eV": 3.24}, {"charges": "-3/-5", "above_valence_band_eV": 2.57, "below_conduction_band_eV": 3.15}], "formation_energy_with_fermi_level_at_valence_band_top_eV": {"+3": 1.57, "+2": 3.39, "+1": 4.91, "0": 7.0, "-1": 9.01, "-2": 11.67, "-3": 13.98, "-5": 19.12}, "formation_energy_with_fermi_level_in_mid_gap_eV": 4.81, "growth_for_these_energies": {"favours_the_defect": "most", "chemical_potentials_from_elements_at_0_K_eV": {"Sb": -5.66}, "in_equilibrium_with": ["O₂ gas at 1000 K and 1 bar", "solid BaO from the Materials Project", "solid BaNd₂O₄ from the Materials Project"]}, "opposite_growth": {"chemical_potentials_from_elements_at_0_K_eV": {"Sb": 0.0}, "in_equilibrium_with": ["elemental Sb"], "adds_to_formation_energy_eV": 5.66}, "capture_of_a_carrier": {"charge_before": -1, "captures": "electron", "zero_phonon_line_eV": 3.07, "relaxation_energy_eV": 2.97, "mean_phonon_energy_meV": null, "huang_rhys_factor": null, "classical_barrier_to_nonradiative_capture_eV": null, "emission_peak_if_radiative_eV": null, "emission_width_at_300_K_eV": null}}, "ground_state": {"method": "r²SCAN", "program": "our DFT code", "energy_above_hull_meV_per_atom": 0, "magnetic_order_without_4f_moments": "none"}, "notes_on_the_results": {"notes": ["Aligned by the mean electrostatic potential, HSE06's valence-band top lies 0.78 eV below r²SCAN's, and its conduction-band bottom 0.20 eV above r²SCAN's, whose gap is 4.75 eV with the supercell's settings. These values leave out spin–orbit coupling, which hardly changes the ground state's gap. The 4f electrons of Nd are held in the core, so any band edge, level or trapping that they would bring is left out. Unless it is said below, a deep level stays put while those edges move, so its depth changes by that edge's shift.", "The level (+3/+1) takes more than one electron at once (negative U), and there the charge +2 lies 0.15 eV higher. The level (+1/−1) takes more than one electron at once, but there the charge 0 lies 0.04 eV higher, so near that a negative U isn't shown. The level (−1/−3) takes more than one electron at once (negative U), and there the charge −2 lies 0.17 eV higher. The level (−3/−5) takes more than one electron at once, but there the charge −4 lies 0.01 eV higher with its hole self-trapped (and its self-interaction taken out), so near that a negative U isn't shown.", "At a charge of −5, its 6 nearest O (at first 2.00 Å away) move about 0.25 Å outwards. At a charge of −3, one O atom nearby moves 1.0 Å, and then has 1 O at 1.48 Å, while one other O atom moves 0.8 Å. At a charge of −1, one O atom nearby moves 1.7 Å, and then has 2 O at 1.46 Å. At a charge of +1, one O atom nearby moves 1.6 Å, and then has 2 O at 1.44 to 1.47 Å, while one other O atom moves 1.0 Å, and 5 atoms have between them formed 3 O–O bonds of 1.44 to 1.48 Å. At a charge of +3, one O atom nearby moves 1.4 Å, and then has 2 O at 1.45 Å, while one other O atom moves 1.4 Å, and 6 atoms have between them formed 4 O–O bonds of 1.45 Å.", "At a charge of −1 the defect can capture an electron from the conduction-band bottom, which frees 3.07 eV. The atoms then rearrange, by 17.8 amu^½ Å in mass-weighted distance, and give 2.97 eV to phonons, so the emission peaks at 0.11 eV. Of that relaxation, 0.23 eV is the correction for the cell's size, mostly for the ions' polarisation beyond it. The motion and its forces are only those within the cell. An atom moves by 1.5 Å or more, so that distance is too long if a like site lies nearer. By the forces that set off that motion, the phonons' mean energy is 32 meV, and so the Huang–Rhys factor is 93. That makes the band 0.73 eV wide at half its height in the cold, and 0.98 eV at 300 K. The two states' parabolas cross 0.00 eV up, which is the classical barrier to capture without light. Any error in HSE06's gap passes into these energies. This capture is at the level (−1/−2), 2.66 eV above the valence-band top and 3.07 eV below the conduction-band bottom. That isn't among the levels above, since the state at a charge of −2 misses being stable by 0.17 eV where it comes nearest. In that state, with one unpaired electron and 49% of the atoms' spin on one O, one O atom nearby moves 1.0 Å, and then has 1 O at 1.48 Å, while one other O atom moves 0.7 Å. One pair of parabolas doesn't describe so long a move, so the phonons' energy, the Huang–Rhys factor and the barrier can't be trusted. By these energies so much of what the capture frees goes to phonons that it would hardly give light, so its peak and width are only for information. The electron is taken from its band's edge, though by this method it first traps itself in this crystal, by 0.76 eV, which would lower the zero-phonon line by as much. In our tests in GaN, this method's emission peaks were 0.15 to 0.9 eV too low.", "At a charge of −2 and −3 at least one starting structure didn't settle, or rearranged the whole cell, and is left out. At a charge of −3 or above, the vacancy's holes can bond the anions around it in many ways. So further starting structures brought those anions together, or moved one towards the empty site. The most promising new structures, if any, were also relaxed in r²SCAN, and count where it finds them clearly lower. A still lower one isn't ruled out. At a charge of −5 the correction for the cell's size is 4.5 eV. It takes the charge as a point, and hasn't been tested here at so high a charge, so what rests on that state is less sure than usual.", "With the Fermi level at the valence-band top, the formation energy is 16.56 eV at a charge of −4. By these runs that charge is never stable.", "O₂ is taken as no richer than at 1000 K and 1 bar, and all else is at 0 K. With the Fermi level less than 1.90 eV below the conduction-band bottom its energy is below zero, so it would form until it had pushed the Fermi level back.", "The size correction reaches 4.5 eV, so the energy at a charge of −3 and −5 is less sure. Only the nearest neighbours are listed, so longer bonds may be left out. HSE06 often makes so wide a gap too narrow, by a few tenths of an eV or, in the widest, by over 2 eV, so levels may lie further from one edge or both than is given, and one just inside the true gap may be missed. The edges' error also passes into the formation energies of charged states, and of those with a shallow or localised carrier."], "on_the_method": {"known_error": "This sort of defect wasn't checked systematically, but donors' levels deeper than 0.1 eV were 0.4 eV from measured ones on average, and anion vacancies' 0.6 eV; formation energies were 0.5 eV off for Schottky and Frenkel pairs, nearly all in halides, and a like calculation of neutral oxygen vacancies was 0.8 eV off."}}, "run_times": {"this_property": ["Our DFT code, r²SCAN single point (10 atoms, 4×4×4 k-mesh): 4 s on 4 vCPUs (AMD EPYC).", "Our DFT code, HSE06 single point with band energies (10 atoms, 3×3×3 k-mesh, bands at 1 k-point): 17 s on 16 vCPUs (Intel Xeon).", "Our DFT code, r²SCAN single point with band energies (10 atoms, 5×5×5 k-mesh, bands at 4 k-points): 8 s on 4 vCPUs (Intel Xeon).", "Our DFT code, r²SCAN DFPT Γ-point phonons, permittivity and Born charges with their ground state (10 atoms, 4×4×4 k-mesh, 4×4×4 k-mesh for the field's response in a reduced basis, 8×8×8 k-mesh for the sum of the electric susceptibility): 2.8 min on 16 vCPUs (AMD EPYC).", "pydefect, finite-size charge corrections, 92 runs: 1 to 4 s each on 4 vCPUs, summing to 3.4 min.", "Its runs, timed or not, include those on the perfect crystal, and any on an element, but not those behind its hull of competing phases."]}}